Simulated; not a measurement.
{"formula": "Ba2SbAt", "space_group": "R-3m", "property": "refractive index and optical absorption", "method": {"name": "r²SCAN+rVV10 by independent particles, moved to HSE06's gap, without excitons, local fields, phonons or spin–orbit coupling", "program": "dft", "known_error": "In our tests on 54 crystals with direct gaps over 1.2 eV, it missed the refractive index measured below the gap by 3% on average, while Abbe numbers were about a quarter too high, and absorption near the edge was often only half the measured."}, "notes": ["If p, d or f levels of Sb and At form a band edge, spin–orbit coupling mixes them, which can brighten a weak or forbidden transition, though not one that parity forbids, and can shrink the spread between polarisations.", "The onsets share the error of HSE06's gap. We have no test against measurement on compounds of Po or At, and in our tests on 56 of Tl, Pb or Bi, HSE06 without spin–orbit coupling missed the measured gap by 0.5 eV on average, and was usually too wide.", "Coordinates of k are in the reciprocal axes of the conventional cell.", "The remaining notes are on the crystal's structure and ground state.", "Nearly all the compounds of At from which the hull is built are copies of like elements' compounds, so a missing competing phase is likelier than usual.", "Spin–orbit coupling, left out unless a result names it, is strong in At. In our r²SCAN tests it raised four astatides' formation energies by 0.2 eV per At atom, lowered KAtF₄'s by as much, and narrowed the astatides' gaps by up to 0.9 eV.", "The gap in r²SCAN+rVV10 is typically 20 to 30% too narrow, by our tests.", "With spin–orbit coupling a gap in r²SCAN+rVV10 is usually too narrow, so it needn't be nearer the real one than the gap without."], "caution": "Some of these results are doubtful; see the notes after them.", "structure": {"cell": {"a": 5.073, "c": 25.072}, "sites": [["Ba", "6c", 0, 0, 0.2623], ["Sb", "3a", 0, 0, 0], ["At", "3b", 0, 0, 0.5]], "relaxed_in": "r²SCAN+rVV10", "starting_structure": "a guess, made by putting other elements into another crystal's structure, with its cell estimated from like compounds, by learned potentials and a fit to DFT's volumes"}, "values": {"refractive_index_at_long_wavelengths": 2.52, "electronic_permittivity": 6.37, "refractive_index_at_589_nm": 2.99, "refractive_index_at_589_nm_by_polarisation": {"across c": 3.02, "along c": 2.93}, "birefringence_at_long_wavelengths": 0.028, "birefringence_at_589_nm": 0.089, "abbe_number": null, "onset_of_direct_absorption_at_1_per_μm_eV": 1.67, "onset_above_band_gap_eV": 0.07, "onset_of_direct_absorption_at_10_per_μm_eV": 2.15, "direct_absorption_at_589_nm_per_μm": 9.0, "efficiency_of_an_ideal_solar_cell_0.5_μm_thick_by_direct_absorption_percent": 27.6}, "ground_state": {"method": "r²SCAN+rVV10", "program": "dft", "energy_above_hull_meV_per_atom": 0, "magnetic_order": "none"}, "notes_on_the_results": {"notes": ["Every transition is moved up by 0.35 eV, which makes the least direct gap 1.66 eV, as in HSE06. The band gap in HSE06 is 1.60 eV, and without phonons nothing is absorbed between the two.", "The transition across r²SCAN+rVV10's least direct gap, at the zone-boundary point k = (0, 0.5, 1), is weak: its Kane energy 2|p|²/m is 0.58 eV, as a mean over polarisations (0.87 across c and 0.00 along c). The first transition at that point whose mean Kane energy is 1 eV or more lies 2.38 eV higher.", "Some polarisation reaches 1 per μm at 1.66 eV, and at 1.80 eV all of them do, a spread of 0.14 eV. By axis, it is first reached at 1.66 eV across c and 1.80 eV along c.", "Up to 9 eV, the mean ε₂, smoothed by 0.1 eV, has peaks of 4.8 at 2.6 eV, 6.6 at 3.4 eV, 7.4 at 5.5 eV and 4.3 at 7.3 eV.", "Light of 589 nm lies above the direct gap, so the index there is the real part of a complex one, which we haven't tested and which can change fast with the wavelength. The mean index doesn't rise from 656 nm to 486, where it is 3.01 and 2.85, so it has no Abbe number.", "Sunlight (AM1.5G) offers 25.5 mA/cm² above the band gap of 1.60 eV, of which a film 500 nm thick on a mirror, with no reflection at its front, absorbs 23.1 by direct transitions. With only the radiative loss of a perfect absorber with that gap, a film's efficiency would be 27.6%.", "Spin–orbit coupling, which is left out, narrows the least direct gap by 0.13 eV, and may move the onsets by as much."]}, "run_times": {"this_property": ["HSE06 single point with band energies (4 atoms, 108 k-points, bands at 2 k-points): 23 s on 16 vCPUs (Intel Xeon).", "r²SCAN+rVV10 single point with independent-particle optics, 2 runs (4 atoms, 108 k-points): 19 s (1 k-point for the optics, 19 empty bands) and 4.0 min (42 empty bands, k·p interpolation between the k-points) on 4 vCPUs (Intel Xeon).", "Together these used 23 vCPU-minutes."]}}